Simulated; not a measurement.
{"formula": "ZrRhIrPt", "space_group": "Pmmm", "property": "relaxed structure and formation energy", "method": {"name": "r²SCAN", "program": "dft", "known_error": "On alloys and other crystals with few anions or none in our tests, it missed measured formation enthalpies by 0.05 eV per atom and volumes by 1.5% on average. Its competing phases and elements may have used any of our builds. Put on one zero, their energies agreed within 0.13 meV per atom in nine of ten, but about one magnetic run in fifty ended in another state."}, "notes": ["A learned potential took the relaxation's first steps, and DFT finished it. No distortion of lower symmetry was looked for, except any that an order of spins or orbitals brings, so the crystal may be unstable against one.", "The values with spin–orbit coupling rest on a further run, with no atom moved. All the others leave it out.", "The hull is built from a list of measured and predicted phases of these elements, in the same method. Most of those were relaxed by a learned potential and then loosely by DFT, which in a few left the potential's cell as it was.", "In our tests the cohesive energies of 22 transition metals missed by 0.4 eV per atom on average, and a compound carries its elements' errors in proportion.", "The states at the Fermi level are averaged over about 0.1 eV.", "The formation energy is relative to ω-Zr (lower in r²SCAN than its usual form), fcc Rh, fcc Ir and fcc Pt.", "Our list of phases has no other structure of this formula, so none was compared."], "values": {"formation_energy_eV_per_atom": -0.905, "energy_above_hull_meV_per_atom": 12, "cohesive_energy_eV_per_atom": 6.89, "band_gap_eV": 0.0, "states_at_fermi_level_per_eV_per_atom": 0.5, "unenhanced_sommerfeld_coefficient_mJ_per_K2_per_mol_of_atoms": 1.19, "density_g_per_cm3": 15.5, "volume_Å3_per_atom": 15.57, "magnetic_order": "none", "formation_energy_with_spin_orbit_eV_per_atom": -0.896, "band_gap_with_spin_orbit_eV": 0.0, "states_at_fermi_level_with_spin_orbit_per_eV_per_atom": 0.49, "dimensions_of_bonding": 3, "is_polar": false, "nearest_neighbours_Å": {"Rh–Pt": 2.79, "Zr–Ir": 2.79}, "neighbours": {"Zr": "4 Ir at 2.79 Å, 4 Rh at 2.79 Å and 4 Pt at 2.82 Å [cuboctahedron]", "Rh": "4 Pt at 2.79 Å, 4 Zr at 2.79 Å and 4 Ir at 2.82 Å [cuboctahedron]", "Ir": "4 Zr at 2.79 Å, 4 Pt at 2.79 Å and 4 Rh at 2.82 Å [cuboctahedron]", "Pt": "4 Rh at 2.79 Å, 4 Ir at 2.79 Å and 4 Zr at 2.82 Å [cuboctahedron]"}, "shortest_distances_of_other_pairs_Å": {"Zr–Zr": 3.9, "Rh–Rh": 3.9, "Ir–Ir": 3.9, "Pt–Pt": 3.9}, "lowest_mixture_of_other_formulas": [{"formula": "Zr2Rh3Pt3", "space_group": "Pmmm", "share_of_atoms": 0.667, "formation_energy_eV_per_atom": -0.975, "structure_is_from": "OQMD"}, {"formula": "ZrIr3", "space_group": "Pm-3m", "share_of_atoms": 0.333, "formation_energy_eV_per_atom": -0.802, "structure_is_from": "the Materials Project"}], "energy_above_that_mixture_meV_per_atom": 12}, "structure": {"cell": {"a": 3.902, "b": 3.989, "c": 4}, "sites": [["Zr", "1a", 0, 0, 0], ["Rh", "1d", 0.5, 0, 0.5], ["Ir", "1f", 0.5, 0.5, 0], ["Pt", "1g", 0, 0.5, 0.5]], "relaxed_in": "r²SCAN", "before_relaxation": {"source": "a calculated one from the Alexandria database", "space_group": "Pmmm", "cell": {"a": 3.942, "b": 4.017, "c": 4.03}, "sites": [["Zr", "1a", 0, 0, 0], ["Rh", "1d", 0.5, 0, 0.5], ["Ir", "1f", 0.5, 0.5, 0], ["Pt", "1g", 0, 0.5, 0.5]]}}, "notes_on_the_results": {"notes": ["No lower state came from starting with parallel or opposed spins."]}, "run_times": {"relaxation_and_ground_state": ["The learned potential PET-MAD, first guess at the structure, which DFT may not use (4 atoms): 11 s on 4 vCPUs (AMD EPYC).", "r²SCAN single point, 12 runs: from 5 s (4 atoms, 500 k-points, light settings) to 15 s (8 atoms, 250 k-points, spin-polarised, light settings) on 4 vCPUs (AMD EPYC), summing to 1.9 min.", "r²SCAN relaxation (4 atoms, 588 k-points, 4 steps): 12 s on 4 vCPUs (AMD EPYC).", "r²SCAN relaxation (4 atoms, 3,380 k-points, 5 steps): 15 s on 16 vCPUs (AMD EPYC).", "r²SCAN single point with band energies (4 atoms, 686 k-points, bands at 530 k-points): 12 s on 4 vCPUs (AMD EPYC).", "r²SCAN single point with density of states (4 atoms, 2,304 k-points): 18 s on 4 vCPUs (AMD EPYC).", "r²SCAN+SOC single point with density of states (4 atoms, 2,304 k-points): 21 s on 16 vCPUs (AMD EPYC).", "Together these used 21 vCPU-minutes."]}}